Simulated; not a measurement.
{"formula": "CaAgMgF6", "space_group": "P4_2nm", "property": "electronic permittivity and Born charges", "method": {"name": "HSE06 perturbation theory, with the ions held, on the structure from r²SCAN, in its magnetic order and averaged over that order's domains", "program": "dft", "known_error": "In our tests of HSE06 on 15 magnetic insulators, beside four in which it gave no value or didn't finish, the electronic permittivity was typically 6% from the measured one, and no crystal's mean error was much over 10%, except in two compounds of Eu, whose values were 20 and 51% too high, but no tested crystal had a moment on a 4d or 5d metal."}, "notes": ["The indices and the reflectance, at normal incidence, hold well below the gap and above the vibrations, and the polarisability is by Clausius and Mossotti's relation. A single permittivity is a mean over directions, and the single index and the reflectance follow from the mean electronic permittivity. The principal indices are listed lowest first, and the birefringence is their spread.", "Tensors have x along a and y in the plane of a and b, and a Born tensor is that of the atom at its site's listed position, with a row for each direction of the field. An element's sites are numbered in the structure's order.", "The remaining notes are on the crystal's structure and ground state.", "r²SCAN can choose the wrong magnetic order, or give one to a crystal that really has none."], "caution": "Some of these results are doubtful; see the notes after them.", "structure": {"cell": {"a": 4.888, "c": 10.283}, "sites": [["Ag", "2a", 0, 0, 0], ["Ca", "2a", 0, 0, 0.3279], ["Mg", "2a", 0, 0, 0.6662], ["F", "4c", 0.185, 0.185, 0.8129], ["F", "4c", 0.1958, 0.1958, 0.5108], ["F", "4c", 0.2173, 0.2173, 0.1653]], "relaxed_in": "r²SCAN", "starting_structure": "a calculated one from the Alexandria database"}, "values": {"electronic_permittivity": 2.34, "refractive_index": 1.53, "principal_refractive_indices": [1.512, 1.537, 1.537], "birefringence": 0.025, "reflectance_below_the_gap": 0.044, "electronic_polarisability_Å3_per_formula_unit": 9.04, "electronic_permittivity_tensor": [[2.36, 0, 0], [0, 2.36, 0], [0, 0, 2.29]], "born_charges_e": [{"site": "Ag", "mean": 2.29, "tensor": [[2.31, -0.39, 0], [-0.39, 2.31, 0], [0, 0, 2.24]]}, {"site": "Ca", "mean": 2.39, "tensor": [[2.36, -0.11, 0], [-0.11, 2.36, 0], [0, 0, 2.45]]}, {"site": "Mg", "mean": 2.22, "tensor": [[2.22, -0.02, 0], [-0.02, 2.22, 0], [0, 0, 2.2]]}, {"site": "F1", "mean": -1.14, "tensor": [[-1.09, -0.34, 0.08], [-0.34, -1.09, 0.08], [0.07, 0.07, -1.25]]}, {"site": "F2", "mean": -1.17, "tensor": [[-1.28, -0.64, 0.03], [-0.64, -1.28, 0.03], [-0.01, -0.01, -0.94]]}, {"site": "F3", "mean": -1.14, "tensor": [[-1.08, -0.36, -0.1], [-0.36, -1.08, -0.1], [-0.06, -0.06, -1.26]]}]}, "ground_state": {"method": "r²SCAN", "program": "dft", "energy_above_hull_meV_per_atom": 86, "magnetic_order": "antiferromagnetic"}, "notes_on_the_results": {"notes": ["Where the gap without exact exchange is narrow or closed, as it is here, HSE06's electronic permittivity can be far off.", "The structure's stability wasn't tested in HSE06. In r²SCAN a vibration at Γ is imaginary, at 90i cm⁻¹.", "The remaining notes are on the crystal's structure and ground state.", "Without a U, the gap in r²SCAN of a compound with moments on an open d shell can be several times too narrow."]}, "run_times": {"this_property": ["HSE06 single point (36 atoms, 24 k-points, spin-polarised): 1.9 min on 16 vCPUs (Intel Xeon).", "HSE06 DFPT permittivity and Born charges with their ground state (36 atoms, 24 k-points, further k-points of its own for the field's response, spin-polarised): 34 min on 32 vCPUs (Intel Xeon).", "Together these used 19 vCPU-hours."]}}